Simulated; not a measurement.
{"formula": "Nd2TeS2", "space_group": "P-3m1", "property": "electronic permittivity and Born charges", "method": {"name": "HSE06 perturbation theory, with the ions held, on the structure from r²SCAN+rVV10", "program": "our DFT code", "known_error": "In our tests of HSE06 on 19 crystals without moments, the electronic permittivity was typically 2% from the measured one, and at worst 35% too low, but no tested crystal had 4f in the core."}, "notes": ["The indices and the reflectance, at normal incidence, hold well below the gap and above the vibrations, and the polarisability is by Clausius and Mossotti's relation. A single permittivity is a mean over directions, and the single index and the reflectance follow from the mean electronic permittivity. The principal indices are listed lowest first, and the birefringence is their spread.", "Tensors have x along a and y in the plane of a and b, and a Born tensor is that of the atom at its site's listed position, with a row for each direction of the field.", "The structure's stability wasn't tested in HSE06.", "The values leave out spin–orbit coupling.", "The remaining notes are on the crystal's structure and ground state.", "Nd is calculated as trivalent, with its 4f electrons held in the core, so their moment and levels are left out. Its PAW file is pslibrary's, regenerated with an added f projector that was set by agreement with VASP.", "The gap in r²SCAN+rVV10 is typically 20 to 30% too narrow, by our tests.", "The ground state's values with spin–orbit coupling are our DFT code's without it, plus the changes that VASP finds in r²SCAN, since our DFT code can't add it with our PAW files that hold 4f electrons in the core."], "structure": {"cell": {"a": 4.629, "c": 7.744}, "sites": [["Nd", "2d", "1/3", "2/3", 0.2662], ["Te", "1a", 0, 0, 0], ["S", "2d", "1/3", "2/3", 0.6353]], "relaxed_in": "r²SCAN+rVV10", "starting_structure": "a measured one from the Crystallography Open Database"}, "values": {"electronic_permittivity": 6.76, "refractive_index": 2.6, "principal_refractive_indices": [2.588, 2.607, 2.607], "birefringence": 0.019, "reflectance_below_the_gap": 0.198, "electronic_polarisability_Å3_per_formula_unit": 22.6, "electronic_permittivity_tensor": [[6.79, 0, 0], [0, 6.79, 0], [0, 0, 6.7]], "born_charges_e": [{"site": "Nd", "mean": 3.99, "tensor": [[4.11, 0, 0], [0, 4.11, 0], [0, 0, 3.75]]}, {"site": "Te", "mean": -2.56, "tensor": [[-2.62, 0, 0], [0, -2.62, 0], [0, 0, -2.42]]}, {"site": "S", "mean": -2.71, "tensor": [[-2.8, 0, 0], [0, -2.8, 0], [0, 0, -2.53]]}]}, "ground_state": {"method": "r²SCAN+rVV10", "program": "our DFT code", "energy_above_hull_meV_per_atom": 2, "magnetic_order_without_4f_moments": "none"}, "notes_on_the_results": {"notes": ["The field's first k-mesh was too coarse, so HSE06's response is from a finer one."]}, "run_times": {"this_property": ["Our DFT code, HSE06 single point (5 atoms, 36 k-points): 12 s on 16 vCPUs (AMD EPYC).", "Our DFT code, HSE06 DFPT permittivity and Born charges with their ground state (5 atoms, 36 k-points): 1.7 min on 16 vCPUs (AMD EPYC).", "Our DFT code, HSE06 DFPT permittivity and Born charges with their ground state (5 atoms, 144 k-points, 144-point k-mesh for the field's response in a reduced basis, 864-point k-mesh for the sum of the electric susceptibility, 18-point k-mesh for the exact exchange in that response): 4.8 min on 32 vCPUs (AMD EPYC).", "Our DFT code, r²SCAN DFPT permittivity and Born charges with their ground state, 2 runs (5 atoms): 20 s (36 k-points) and 1.8 min (144 k-points, 144-point k-mesh for the field's response in a reduced basis, 864-point k-mesh for the sum of the electric susceptibility) on 4 vCPUs (AMD EPYC).", "Together these used 3.2 vCPU-hours."]}}